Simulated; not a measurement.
{"formula": "GaBi", "space_group": "Fmmm", "property": "plasma frequency and Fermi velocity", "method": {"name": "r²SCAN+rVV10", "program": "The DFT code and BoltzTraP2 26.3.1", "known_error": "In our tests on 28 metals, its plasma frequencies missed the measured ones by 13% in the median and were mostly too high, most of all in the magnets Fe and FeSn, at 1.7 and 2.6 times the measured."}, "notes": ["BoltzTraP2 interpolated the bands from 1481 irreducible k-points. The sums over the Fermi surface are at 300 K, without spin–orbit coupling. The plasma frequency is Drude's, unscreened. All electrons are taken to have one mean free path λ, which isn't calculated. Correlations that make electrons heavier are left out."], "caution": "The crystal's structure or ground state is in some doubt; see the notes after the results.", "values": {"plasma_frequency_eV": 8.63, "rms_fermi_velocity_1e5_m_per_s": 13.3, "resistivity_times_mean_free_path_1e-16_ohm_m2": 9.16, "lowest_plasma_frequency_eV": 7.09, "highest_plasma_frequency_eV": 9.33, "resistivity_times_mean_free_path_along_best_axis_1e-16_ohm_m2": 7.85, "resistivity_times_mean_free_path_along_worst_axis_1e-16_ohm_m2": 13.4}, "structure": {"cell": {"a": 4.645, "b": 4.709, "c": 18.81}, "sites": [["Ga", "8i", 0, 0, 0.209], ["Bi", "8i", 0, 0, 0.4142]], "relaxed_in": "r²SCAN+rVV10", "starting_structure": "a calculated one from the Alexandria database"}, "ground_state": {"method": "r²SCAN+rVV10", "program": "dft", "energy_above_hull_meV_per_atom": 173, "magnetic_order": "none"}, "notes_on_the_results": {"notes": ["The plasma frequency is 9.33 eV along b, 9.27 along a and 7.09 along c, with a root mean square of 8.63. On their own k-mesh, these sums have 0.41 states per eV and atom at the Fermi level.", "The resistivity times λ is 7.85 × 10⁻¹⁶ Ω m² along b, 7.96 along a and 13.4 along c, with a harmonic mean of 9.16.", "The remaining notes are on the crystal's structure and ground state.", "The crystal's structure is within 0.1 Å of space group I4/mmm.", "The crystal's relaxation began in space group C2/m with 4 atoms in the primitive cell, and ended within 0.03 Å of the higher symmetry of space group Fmmm.", "Another structure of this formula, one from the Materials Project in space group F-43m, lies 169 meV per atom below the crystal."]}, "run_times": {"this_property": ["r²SCAN+rVV10 single point with band energies, 5 runs (4 atoms, 484 k-points): from 5 s (bands at 320 k-points) to 15 s (bands at 533 k-points) on 16 vCPUs, summing to 47 s.", "BoltzTraP2, band interpolation and Boltzmann transport, 3 runs (4 atoms, 6 bands): from 10 s (533 irreducible k-points) to 17 s (1,481 irreducible k-points) on 4 vCPUs (Intel Xeon), summing to 40 s.", "Together these used 15 vCPU-minutes."]}}